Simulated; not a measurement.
{"formula": "Zr2RuRh", "space_group": "P4/mmm", "property": "optical response and colour of a metal", "method": {"name": "r²SCAN", "program": "dft", "known_error": "In our tests on 21 metals, its reflectance near 633 nm missed the measured one by 4 percentage points in the median, but by 19 to 28 in copper, TiN and AuAl₂, and in an earlier test by 38 in VN."}, "notes": ["The spectrum is that of independent particles, without local fields or spin–orbit coupling. The free electrons' damping isn't calculated, but taken as 0.1 eV. The transitions between bands are smeared by 0.1 eV, and their lifetimes, which would smooth peaks and dips, are left out.", "A reflectance is a flat surface's at normal incidence, and the colour is that of its mirror reflection in daylight. They and ε are means over polarisations. The film is free-standing and has that mean ε, and the sunlight is AM1.5G. The sphere is far smaller than the wavelength, and a value for a range is a mean over photon energy. The dip is the lowest clear local minimum from 390 to 750 nm, and its place is only rough.", "The lowest plasmon is taken as the first energy at which ε₁ rises through zero with an ε₂ under 2, or under 5 if that zero is sharp. The strongest peak of energy loss can lie far higher. Over 8 eV ε₁ often grazes zero, so the plasmon can be many eV wide, and another zero could have counted. Its energy hasn't been tested against measurement."], "structure": {"cell": {"a": 3.282, "c": 6.489}, "sites": [["Zr", "2g", 0, 0, 0.249], ["Ru", "1c", 0.5, 0.5, 0], ["Rh", "1d", 0.5, 0.5, 0.5]], "relaxed_in": "r²SCAN", "starting_structure": "a calculated one from the Alexandria database"}, "values": {"unscreened_plasma_energy_of_free_electrons_eV": 5.1, "polarisation_of_plasmon_and_onset": "none, as they are those of the mean ε", "lowest_plasmon_eV": 11.57, "interband_onset_eV": null, "reflectance_percent": {"450 nm": 43, "550 nm": 44, "633 nm": 51, "650 nm": 52}, "permittivity_at_633_nm": {"ε1": -0.18, "ε2": 16}, "dip_in_reflectance": {"wavelength_nm": 480, "reflectance_percent": 42}, "interband_ε2": {"0.5 eV": 72, "0.75 eV": 45, "1 eV": 22, "1.25 eV": 20, "1.5 eV": 20, "2 eV": 15, "3 eV": 15, "5 eV": 13}, "plasmonic_quality_−ε1/ε2_at_633_nm": 0.01, "colour_CIELAB": {"L*": 73, "a*": 4, "b*": 3, "C*": 5}, "sunlight_absorbed_by_an_opaque_piece_percent": 43, "daylight_through_a_10_nm_film_percent": 31, "width_of_hyperbolic_range_eV": 0.0, "absorption_of_a_small_sphere_in_water_um2_per_um3": {"400 to 700 nm": 13, "700 to 1350 nm": 6.3}, "mean_interband_ε2_from_800_to_2500_nm": 32}, "ground_state": {"method": "r²SCAN", "program": "dft", "energy_above_hull_meV_per_atom": 41, "magnetic_order": "none"}, "notes_on_the_results": {"notes": ["The free electrons' plasma energy is 5.10 eV (5.1 across c and 5.2 along c). The mean ε₁ first rises through zero at 1.98 eV, but with an ε₂ of 16 that is too damped to count as a plasmon. The lowest zero that is sharp, or has little loss, is the plasmon at 11.57 eV.", "Up to 8 eV, the mean ε₂ of the transitions between bands has a local peak of 23 at 3.8 eV. It is already over 1 at 0.3 eV, the lowest energy that is looked at, so no onset is given. A clear window, in which it stays under 1 just above the plasmon, is looked for only where the plasmon lies under 5 eV.", "At 633 nm, by axis, ε is 0.15 + 17i across c and −0.84 + 15i along c.", "The absorption of a small sphere of it in water has no strong, clear peak between 0.5 and 5 eV, but rises to 42 μm² per μm³ by 5 eV. The sphere's plasmon needs ε₁ near −3.5 and a small ε₂.", "From 1.93 eV to 2.02 eV, ε₁ is negative for one polarisation and positive for another. But to count as hyperbolic it has to be larger in size than ε₂ in both, and no such range is 0.05 eV wide. Within that stretch it comes nearest at 1.99 eV, where ε is 0.41 + 16i across c and −0.46 + 15i along c."]}, "run_times": {"this_property": ["r²SCAN single point with independent-particle optics (4 atoms, 968 k-points, 484-point k-mesh for the optics, 73 bands, k·p interpolation between the k-points): 50 s on 4 vCPUs (AMD EPYC)."]}}